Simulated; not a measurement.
{"formula": "C26H26F2O2Ti", "space_group": "C2", "property": "Bader charges", "method": {"name": "r²SCAN+rVV10, with Bader's analysis of the density", "program": "our DFT code", "known_error": "In our tests on over 100 crystals, our DFT code's and VASP's mean charges of an element differed by 0.01 e in the median, and by about 0.3 e at most, in perchlorates, where our DFT code's match a calculation with all the electrons."}, "notes": ["Sites are numbered by element in the order of the structure's list, and are given only where an element's atoms differ by 0.05 e or more.", "A Bader charge is not an oxidation state: in a salt it's usually smaller, and in an alloy it also counts how the atoms share the space.", "Our own script averages the atoms' charges, and gives any maximum of the density on a bond between two like atoms of a non-metal or metalloid to those atoms.", "The remaining notes are on the crystal's structure and ground state.", "In a crystal of molecules, the gap in r²SCAN+rVV10 was typically 35 to 45% narrower than by G₀W₀ in our tests."], "values": {"mean_charges_e": {"Ti": 2.04, "H": 0.07, "C": 0.0, "O": -1.17, "F": -0.72}, "charges_of_unlike_sites_e": {"H1": 0.11, "H2": 0.03, "H3": 0.07, "H4": 0.13, "H5": 0.07, "H6": 0.04, "H7": 0.1, "H8": 0.06, "H9": 0.07, "H10": 0.05, "H11": 0.03, "H12": 0.07, "H13": 0.04, "C1": -0.2, "C2": -0.1, "C3": -0.17, "C4": -0.2, "C5": 0.03, "C6": -0.15, "C7": -0.05, "C8": -0.01, "C9": -0.04, "C10": -0.04, "C11": 0.45, "C12": -0.03, "C13": 0.48}, "mean_basin_volumes_Å3": {"Ti": 8.1, "H": 6.5, "C": 10.5, "O": 13.8, "F": 14.9}}, "structure": {"cell": {"a": 20.609, "b": 5.613, "c": 8.891, "beta": 91.21}, "sites": [["Ti", "2a", 0, -0.0019, 0], ["H", "4c", 0.049, 0.5791, 0.8097], ["H", "4c", 0.0528, 0.0816, 0.5335], ["H", "4c", 0.0586, 0.2285, 0.2818], ["H", "4c", 0.068, 0.5332, 0.0702], ["H", "4c", 0.0866, 0.194, 0.7016], ["H", "4c", 0.0786, 0.6529, 0.4573], ["H", "4c", 0.1354, 0.9372, 0.1298], ["H", "4c", 0.1675, 0.3541, 0.4469], ["H", "4c", 0.1653, 0.3716, 0.0202], ["H", "4c", 0.1814, 1.0236, 0.8085], ["H", "4c", 0.2071, 0.5761, 0.1425], ["H", "4c", 0.236, 0.8917, 0.384], ["H", "4c", 0.2508, 0.4102, 0.0065], ["C", "4c", 0.0107, 0.7104, 0.804], ["C", "4c", 0.0134, 0.9323, 0.7297], ["C", "4c", 0.0466, 0.0489, 0.2472], ["C", "4c", 0.0518, 0.6858, 0.1327], ["C", "4c", 0.0699, 0.0306, 0.6464], ["C", "4c", 0.0871, 0.8942, 0.1659], ["C", "4c", 0.1207, 0.668, 0.532], ["C", "4c", 0.1247, 0.8557, 0.6343], ["C", "4c", 0.1705, 0.5007, 0.5263], ["C", "4c", 0.1789, 0.8754, 0.7305], ["C", "4c", 0.2101, 0.4053, 0.0835], ["C", "4c", 0.2245, 0.519, 0.6213], ["C", "4c", 0.2286, 0.7075, 0.7236], ["O", "4c", 0.2166, 0.2145, 0.188], ["F", "4c", 0.063, 0.2166, 0.9461]], "relaxed_in": "r²SCAN+rVV10", "starting_structure": "a measured one from the Crystallography Open Database"}, "ground_state": {"method": "r²SCAN+rVV10", "program": "our DFT code", "energy_above_hull_meV_per_atom": 191, "magnetic_order": "none"}, "run_times": {"this_property": ["Our DFT code, r²SCAN+rVV10 single point with Bader charges (57 atoms, 100 k-points): 37 s on 16 vCPUs (AMD EPYC)."]}}